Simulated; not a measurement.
{"step": "AlH(CH3)2* → Al(CH3)2* + H*", "covered_by": "PF3*, 3 in the cell, or 3.0 a nm²", "face": "RhAl(110)", "about": "Part of a network of reactions for the thermal atomic layer deposition of RhAl on itself. The slab was cut from the crystal at rev-vdW-DF2's lattice (a = 2.990 Å), and is 6.4 Å thick, with its lowest 50% of atoms held and Al and Rh outermost. In rev-vdW-DF2 it had the lowest surface energy of 8 endings of 5 low-index faces that aren't polar, each in its smallest cell, at chemical potentials midway between those of the film's equilibria with its two neighbouring solids. In rev-vdW-DF2's tests of this slab with Cl, CO and an adatom, a finer k-mesh than the energies' moved an energy of adsorption by up to 0.04 eV (2.3%), a wider cell (where the site was the same) by 0.009 eV (0.5%), and more held layers by 0.06 eV (3.7%), where the percentages are of those energies' mean size.", "method": "Plane-wave PAW DFT in our DFT code. rev-vdW-DF2 made the structures and vibrations, from starts that learned potentials proposed, and r²SCAN+rVV10, optB88-vdW and RPBE are single points on those structures. optB88-vdW is close kin to rev-vdW-DF2, so their agreement shows little. RPBE has no dispersion, so it binds large fragments too weakly, to the slab and to each other. A star marks what is adsorbed. Energies are electronic, with no zero-point energy unless they say so. PET-MAD ran with D3 dispersion. The slab is Al32Rh32, with its lowest 32 atoms held, in a cell of 1.01 nm² by 25 Å, with a dipole correction. Its k-mesh is 2×2 shifted for structures and 3×3 for energies, which are extrapolated from a Gaussian smearing of 0.2 eV. Each energy had a search for lower electronic states. rev-vdW-DF2's also tested for a magnet, and the other methods have spin only where it found one. In a bond or a structure the slab's atoms are marked (s) and the layer's (l), and z is from the slab's highest atom under the layer alone. Atoms count as bonded within 1.22 times the sum of their covalent radii plus 0.1 Å, and hollows of different stacking aren't told apart. Wavenumbers are with the slab held still, so by the reduced mass the stretch of a bond to one of its atoms is too low, by up to about half where that atom is much the lighter. The layer is held still too, so the stretch of a heavy atom's bond to one of its light atoms can be several times too low. The layer's copies are spectators, and whatever the equation names is added to them. Every structure has that same count, which stay whole on the slab but are arranged anew, and its energy is taken against the layer alone, as its own search arranged it, which needn't be the lowest way. What is added can squeeze the spectators into the rest of a small cell, which can cost more than on a wide face at this coverage. Only a metal atom that is added, bare or in a complex, may bond to spectators, and not if one of its ligands is their like. Any other bond to one counts as another species, and so as another step. Whether such a layer would form, or last at a process's temperature, isn't tested here. Each reactant and product is at its lowest found, in a cell of its own with the whole layer. But AlH(CH3)2* was sought by landing the free molecule, so a lower form may lie behind a barrier. A path may pass through such a form, and the values still count from the given one.", "the_layer_alone_in_rev-vdW-DF2": {"copies_by_their_bonds": {"P to 1 Rh": 3}}, "search": "The learned potential PET-MAD began 18 scans and 40 guesses with the bonds half made, tried tops in 64 further arrangements of the spectators, and refined the lowest. A further search put DFT's top on the clean face among the spectators. DFT tried only the lowest few paths, and a lower one may exist. Moves between sites, of the spectators too, are taken to be faster than the step.", "known_errors": ["Against 15 barriers of small molecules on Ru, Rh, Ir and NiAl, derived from measurements (three are those of functionals that match molecular beams, one of them RPBE), the mean absolute error was 0.41 eV (46% of the mean size) in rev-vdW-DF2, 0.50 (55%) in r²SCAN+rVV10, 0.35 (39%) in optB88-vdW and 0.16 (18%) in RPBE. On average rev-vdW-DF2 put the 7 from the gas 0.56 eV (77%) too low, the 5 splittings on the surface 0.29 eV (31%) too low and the 3 recombinations 0.28 eV (22%) too high. In rev-vdW-DF2, 29 differences between them of over 0.2 eV (0.87 on average) were 58% off, and 86% had the right sign. So rev-vdW-DF2 missed our pass mark (0.2 eV and 25%, with differences under 50% off and 85% right in sign). RPBE met it. Trends between faces are barely tested. No measured case had a halogen, a precursor or a large ligand, or was on Mo or a silicide.", "In all 26 whole reactions that were checked against tabulated enthalpies (of metal halides, carbonyls and RuO₄), all four methods put the way from the gaseous precursor to the film too far uphill, by a mean 1.6 to 1.9 eV a molecule (47% to 57% of the mean size). Their spread doesn't show this error, and how it's shared among the steps is unknown.", "That check is of clean faces. Among spectators only two values were checked, water's binding among O on Ru and CO's barrier to burning among O on Rh (with 0.44 of a layer, against the measured 0.5), and the mean absolute error was 0.18 eV (20% of the mean size) in rev-vdW-DF2, 0.33 (37%) in r²SCAN+rVV10, 0.18 (21%) in optB88-vdW and 0.27 (30%) in RPBE. These are too few for a pass.", "A lower arrangement may exist. A fragment that is no step's reactant has seldom had such a start.", "Of 161 random states and tops on covered faces, a search twice as long from another seed found one lower by over 0.1 eV for 29 (18%), by 1.12 eV at most, and only a higher one for 25. It found one for 1 of the 2 that had none.", "In 14 random cases with no spin in the narrower cells, VASP's r²SCAN+rVV10 gave the saddles' heights over their two ends within 0.008 eV of this program's on average (1.0% of their mean size), and 0.04 eV at worst."], "outcome": "The top is a saddle that was converged on DFT's forces, with a negative curvature along its mode. DFT relaxations from its two sides gave the structures before and after it. Those could stop at 0.05 eV/Å, so either may be a shelf and no true minimum. The Al–H distance is already 2.09 Å in the minimum before this saddle, which is past what counts as a bond. ", "reaction_energy_eV": {"covered": {"rev-vdW-DF2": -0.24, "r²SCAN+rVV10": -0.3, "optB88-vdW": -0.12, "RPBE": -0.25, "range": "0.18 eV, 79% of their mean size (0.18 eV without RPBE)", "signs": "agree"}, "clean": {"rev-vdW-DF2": 0.02, "r²SCAN+rVV10": -0.07, "optB88-vdW": 0.12, "RPBE": 0.13}}, "entrance": "PET-MAD pressed the molecule through the layer onto the slab and lifted it off in several ways, and DFT relaxed only the highest point of the lowest one or two, with the height of its centre held and springs that keep its bonds from stretching far, which can raise it. A point whose layer then moved by over 0.8 Å is passed over, so the easiest way in may be lower. It lay 5.4 Å from the slab, and at -0.18 eV against the free molecule in rev-vdW-DF2. So no clear barrier over the gas was seen, but the potential may hide one further in. The layer moved by up to 0.5 Å in that relaxation, so a point further in may lie higher.", "in_rev-vdW-DF2": {"apart": {"AlH(CH3)2*": "Al to 2 Al and 2 Rh; H to 1 Rh", "Al(CH3)2*": "Al to 2 Al and 2 Rh; C to 1 Rh", "H*": "H to 1 Al and 2 Rh"}, "along_the_path": {"before": {"eV_against_the_top_on_the_structures_mesh": -0.02, "parting_Al1–H10_Å": 2.09, "bonded": "Al to 2 Al and 2 Rh; H to 1 Rh"}, "top": {"eV_against_the_top_on_the_structures_mesh": 0.0, "parting_Al1–H10_Å": 2.49, "bonded": "Al to 2 Al and 2 Rh; H to 1 Rh"}, "after": {"eV_against_the_top_on_the_structures_mesh": -0.05, "parting_Al1–H10_Å": 3.05, "bonded": "Al to 2 Al and 2 Rh; H to 2 Rh"}}, "at_the_top": {"bonds_to_the_slab_Å": {"Al1–Rh(s)": [2.59, 2.73], "Al1–Al(s)": [2.98, 3.02], "H10–Rh(s)": [1.66]}, "own_bonds_Å": {"Al1–C2": 1.98, "Al1–C6": 1.98}, "bader_charge_e": 0.42, "bader_charges_e": {"Al1": 2.04, "C2": -0.71, "C6": -0.71}, "work_function_eV": {"the_layer_alone": 5.28, "with_it": 5.17}, "wavenumbers_cm-1": "308i 74 94 121 134 147 165 208 214 229 246 546 574 578 618 644 701 1164 1175 1384 1393 1398 1412 1679 2919 2922 2989 2994 3018 3032", "to_the_nearest_spectators_Å": ["H7–F(l) 2.38", "H3–F(l) 2.42", "Al1–F(l) 3.54"], "structure_Å": "Al1 0.00 0.00 2.06; C2 -1.23 1.08 3.17; H3 -1.89 1.82 2.68; H4 -1.86 0.44 3.80; H5 -0.57 1.65 3.84; C6 1.35 -0.81 3.25; H7 2.28 -1.19 2.80; H8 1.65 0.00 3.94; H9 0.91 -1.62 3.86; H10 1.10 2.07 1.22; Al(s) -1.81 1.10 -0.04; Al(s) 1.68 -1.36 -0.04; Rh(s) 0.84 1.12 -0.12; Rh(s) -0.88 -1.28 -0.18; F(l) 3.46 -3.24 3.09; F(l) -4.25 2.09 3.11; F(l) -2.16 -2.63 3.04"}}, "notes": ["On the clean face, the Al–H distance is already 2.03 Å in the minimum before the saddle, which is past what counts as a bond. ", "Where a top lies below the reactants or the products, the barrier is only the rise to the higher of those."], "notes_on_the_results": {"doubts": ["AlH(CH3)2* on the clean face is 0.44 eV higher in rev-vdW-DF2 in the lowest pose found with no bond past the usual limit."]}, "run_times": ["a search for a fragment's layers with the learned potential PET-MAD (96 atoms): 1,509 s on 16 vCPUs (AMD EPYC).", "anneals by molecular dynamics, and relaxations with a learned potential, and not DFT (76 atoms): 101 s on one shared H100.", "relaxations with a learned potential, and not DFT (76 atoms): 2 s on one shared H100.", "rev-vdW-DF2 relaxation of a slab in our DFT code, 5 runs (76 atoms): 58 to 74 s each on 16 vCPUs (AMD EPYC).", "rev-vdW-DF2 single point on a slab in our DFT code, with a search for lower electronic states, 4 runs (76 to 86 atoms): 16 to 454 s each on 16 vCPUs (AMD EPYC, Intel Xeon).", "a search for a fragment's poses with the learned potential PET-MAD (74 atoms): 1,242 s on 16 vCPUs (Intel Xeon).", "a search for a step's saddles with the learned potential PET-MAD, 3 runs (74 to 86 atoms): 372 to 1,023 s each on 16 vCPUs (AMD EPYC, Intel Xeon).", "a search for a fragment's poses among spectators with the learned potential PET-MAD (86 atoms): 658 s on 16 vCPUs (Intel Xeon).", "rev-vdW-DF2 search for a saddle and its ends in our DFT code, with the learned potential PET-MAD choosing the steps, 6 runs (86 atoms): 126 to 537 s each on 16 vCPUs (AMD EPYC, Intel Xeon).", "r²SCAN+rVV10 single point on a slab in our DFT code, with a search for lower electronic states, 2 runs (76 to 86 atoms): 121 to 276 s each on 16 vCPUs (AMD EPYC, Intel Xeon).", "optB88-vdW single point on a slab in our DFT code, with a search for lower electronic states, 2 runs (76 to 86 atoms): 33 to 72 s each on 16 vCPUs (AMD EPYC).", "RPBE single point on a slab in our DFT code, with a search for lower electronic states, 2 runs (76 to 86 atoms): 22 to 31 s each on 16 vCPUs (AMD EPYC).", "rev-vdW-DF2 force constants of an adsorbate by finite differences in our DFT code, 2 runs (86 atoms): 319 to 725 s each on 16 vCPUs (AMD EPYC, Intel Xeon)."]}